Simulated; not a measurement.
{"formula": "Cd3BeS4", "space_group": "P-43m", "property": "point defect", "of": {"defect": "Be vacancy"}, "method": {"name": "r²SCAN supercell at one k-point, searched from several starting structures in PBEsol, corrected for its size, and set against HSE06's band edges", "program": "VASP 6.6.1, with our DFT code for the band edges and the permittivity, and pydefect 0.10.1 for the correction", "known_error": "This sort of defect wasn't checked systematically, but donors' levels deeper than 0.1 eV were 0.4 eV from measured ones on average, and anion vacancies' 0.6 eV, and localised holes were up to 0.8 eV too deep; formation energies were 0.5 eV off for Schottky and Frenkel pairs, nearly all in halides, and a like calculation of neutral oxygen vacancies was 0.8 eV off."}, "notes": ["The remaining notes are on the crystal's structure and ground state.", "The gap in r²SCAN is typically 20 to 30% too narrow, by our tests."], "caution": "Some of these results are doubtful; see the notes after them.", "values": {"host_band_gap_eV": 2.76, "stable_charges": [4, 2, -1, -2], "further_charges_may_be_stable": true, "transition_levels": [{"charges": "+4/+2", "above_valence_band_eV": 0.14, "below_conduction_band_eV": 2.62}, {"charges": "+2/-1", "above_valence_band_eV": null, "below_conduction_band_eV": null}, {"charges": "-1/-2", "above_valence_band_eV": 1.25, "below_conduction_band_eV": 1.51, "kind": "hole localised at the defect"}], "formation_energy_with_fermi_level_at_valence_band_top_eV": {"+4": 0.52, "+3": 0.7, "+2": 0.79, "0": 2.56, "-1": 3.24, "-2": 4.49}, "formation_energy_with_fermi_level_in_mid_gap_eV": 1.73, "growth_for_these_energies": {"favours_the_defect": "most", "chemical_potentials_from_elements_at_0_K_eV": {"Be": -2.44}, "in_equilibrium_with": ["the phases into which the crystal would decompose, in its place", "elemental S", "solid BeS from the Materials Project"]}, "opposite_growth": {"chemical_potentials_from_elements_at_0_K_eV": {"Be": -0.82}, "in_equilibrium_with": ["the phases into which the crystal would decompose, in its place", "elemental Cd", "solid BeS from the Materials Project", "solid CdS from the Materials Project"], "adds_to_formation_energy_eV": 1.62}, "unpaired_electrons": {"+4": 0, "+2": 0, "-1": 1, "-2": 0}, "capture_of_a_carrier": {"charge_before": -1, "captures": "electron", "zero_phonon_line_eV": 1.51, "relaxation_energy_eV": 0.54, "mean_phonon_energy_meV": 21, "huang_rhys_factor": 25.2, "classical_barrier_to_nonradiative_capture_eV": 0.44, "emission_peak_if_radiative_eV": 0.97, "emission_width_at_300_K_eV": 0.4}}, "structure": {"cell": {"a": 5.616}, "sites": [["Cd", "3c", 0, 0.5, 0.5], ["Be", "1a", 0, 0, 0], ["S", "4e", 0.2216, 0.2216, 0.2216]], "relaxed_in": "r²SCAN", "starting_structure": "a calculated one from the Alexandria database"}, "ground_state": {"method": "r²SCAN", "program": "our DFT code", "energy_above_hull_meV_per_atom": 51, "magnetic_order": "none"}, "notes_on_the_results": {"notes": ["Charges from +4 to −2 were calculated, in a supercell of 48 atoms whose images lie 9.7 Å apart. There, at one mean-value k-point, away from Γ, VASP relaxed 39 defect structures with PBEsol, and then, with r²SCAN, the best at each charge that the defect held. A relaxation stops, often at its first step in the second functional, once it is predicted to gain under 4 meV more in the first or 8 meV in the second, and that gain is counted. One that runs out of steps may have up to 50 meV left. The size correction (after Kumagai and Oba) uses a static permittivity of 9.0.", "Aligned by the mean electrostatic potential, HSE06's valence-band top lies 0.42 eV below r²SCAN's, and its conduction-band bottom 0.16 eV above r²SCAN's, whose gap is 2.18 eV with the supercell's settings. Unless it is said below, a deep level stays put while those edges move, so its depth changes by that edge's shift.", "The level (+4/+2) takes more than one electron at once, but there the charge +3 lies 0.05 eV higher, so near that a negative U isn't shown. The level (+2/−1) isn't settled, since if the localised hole comes out too deep, it comes out too near the valence band. The crossing (+2/−2) doesn't depend on that, and lies 0.93 eV above the valence-band top. At the level (−1/−2) the hole is localised on a single S (one with 3 Cd neighbours). Its energy is taken from the orbital that it empties, in the distorted cell with that orbital filled, since r²SCAN would spread it out, and moves with the valence-band top from r²SCAN to HSE06.", "At a charge of −2, its 4 nearest S (at first 2.16 Å away) move about 0.15 Å outwards. At a charge of +2, one S atom nearby moves 2.0 Å, into the empty site, and then has 2 S at 2.09 Å. At a charge of +4, one S atom nearby moves 1.9 Å, into the empty site, and then has 2 S at 1.97 to 2.11 Å, while one other S atom moves 1.9 Å towards the site, and 4 atoms have between them formed 3 S–S bonds of 1.97 to 2.13 Å. At a charge of −1 the defect has the localised hole. 71% of its orbital is on one S. The S's 3 bonds to Cd, of 2.45 Å, lengthen by 0.09 Å. The S moves 0.47 Å relative to those neighbours.", "At a charge of 0 it or the atoms near it can rearrange, but the best such structure that was found misses being stable by 0.13 eV where it comes nearest: its 4 nearest S (at first 2.16 Å away) move by up to 0.2 Å outwards and 0.4 Å inwards, and two S have formed a bond of 2.10 Å.", "These energies put the crystal 51 meV per atom above its competing phases of other formulas, so it is taken as level with them, which narrows the chemical potentials' range or fixes them.", "At a charge of −1 the defect can capture an electron from the conduction-band bottom, which frees 1.51 eV. The atoms then move, by 5.7 amu^½ Å in mass-weighted distance, and give 0.54 eV to phonons, so the emission peaks at 0.97 eV. Of that relaxation, 0.17 eV is the correction for the cell's size, mostly for the ions' polarisation beyond it. The motion and its forces are only those within the cell. By the forces that set off that motion, the phonons' mean energy is 21 meV, and so the Huang–Rhys factor is 25. That makes the band 0.25 eV wide at half its height in the cold, and 0.40 eV at 300 K. The two states' parabolas cross 0.44 eV up, which is the classical barrier to capture without light. Any error in HSE06's gap passes into these energies. Stiff modes rule the phonons' mean energy, so the Huang–Rhys factor is a lower bound. In our tests in GaN, this method's emission peaks were 0.15 to 0.9 eV too low.", "At a charge of 0 or above, the vacancy's holes can bond the anions around it in many ways. So further starting structures brought those anions together, or moved one towards the empty site. The most promising new structures, if any, were also relaxed in r²SCAN, and count where it finds them clearly lower. A still lower one isn't ruled out. That near the valence-band top, and at so high a charge, (+4/+2) may not lie in the gap at all, given the error of the correction for the cell's size.", "These numbers aren't settled, and are only for information. Counted from the valence-band top, the runs put the level (+2/−1) at 0.82 eV.", "With the Fermi level less than 0.51 eV below the conduction-band bottom its energy is below zero, so it would form until it had pushed the Fermi level back. No growth is in equilibrium with so unstable a crystal. Its own atoms' chemical potentials are on average 0.05 eV higher than those that are used, and one element's may be many times that, which would shift the formation energies, but not the levels.", "The size correction reaches 2.3 eV, so the energy at a charge of +4 is less sure. The level (+4/+2) lies inside r²SCAN's own valence band, and would leave the gap if it moved with that edge to HSE06's. Only the nearest neighbours are listed, so longer bonds may be left out. HSE06 often makes so wide a gap too narrow, by a few tenths of an eV or, in the widest, by over 2 eV, so levels may lie further from one edge or both than is given, and one just inside the true gap may be missed. The edges' error also passes into the formation energies of charged states, and of those with a shallow or localised carrier."]}, "run_times": {"this_property": ["Our DFT code, r²SCAN single point (8 atoms, 54 k-points): 6 s on 4 vCPUs (AMD EPYC).", "Our DFT code, HSE06 single point with band energies (8 atoms, 54 k-points, bands at 2 k-points): 23 s on 16 vCPUs (AMD EPYC).", "Our DFT code, r²SCAN single point with band energies (8 atoms, 5×5×5 k-mesh, bands at 4 k-points): 6 s on 4 vCPUs (AMD EPYC).", "Our DFT code, r²SCAN DFPT Γ-point phonons, permittivity and Born charges with their ground state (8 atoms, 5×5×5 k-mesh, further k-points of its own for the field's response): 24 s on 16 vCPUs (AMD EPYC).", "pydefect, finite-size charge corrections, 52 runs: 2 to 4 s each on 4 vCPUs, summing to 1.9 min.", "Its runs, timed or not, include those on the perfect crystal, and any on an element, but not those behind its hull of competing phases."]}}